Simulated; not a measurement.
{"material": "Sc₃In on Si(001)", "family": "metallic compounds on silicon and germanium", "design": {"semiconductor": "Si", "face": "(001)", "contact": "Sc3In"}, "name": "Sc₃In on Si(001)", "semiconductor": "Si", "semiconductor_face": "(001)", "contact": "Sc3In", "contact_structure": "relaxed from COD 2310365", "contact_space_group": "P6_3/mmc", "spin": "none, so any magnetic order is left out", "terminating_element": null, "segregated_element": null, "method": "Periodic cells of alternating semiconductor and contact, each with two interfaces and its own orientation of the contact, which takes the strain. The learned potential PET-MAD chose each cell's endings and arrangement. Our DFT code then relaxed all but the semiconductor's middle in r²SCAN (PAW, 480 eV). A barrier joins r²SCAN's Fermi level to the bulk's HSE06 band edges through the electrostatic potential in that middle, with spin–orbit coupling in the valence edge. It and the interface energy are means of the cell's two interfaces. The interface energy is against the bulk semiconductor and the strained contact, whose strain energy is the learned potential's, at the chemical potentials given, which are in the middle of any range that is left free, and against the pure element for any added atoms. That with no reservoir has each cell at the potentials that favour it least, of those that the two crystals allow. A relaxation has settled once its forces are under 0.12 eV/Å and the next step promises under 0.03 eV, or once they are under 0.35 eV/Å and two steps have gained under 0.03 eV.", "check_against_measurements": {"summary": "This method failed its comparison with measurements on such contacts. Against published barriers of 12 compound contacts on Si and Ge, half of them sputtered nitrides and most with one reading, it was 0.30 eV off (root mean square). The difference between two contacts was 0.36 eV off, which is worse than the 0.26 eV of predicting none, and had the right sign in only 7 of 18 pairs that differ by 0.2 eV or more. Three of the nitrides, including the worst miss, had an amorphous layer at the interface, which the calculation lacks, but it fails without them too. SiGe and interface energies are unchecked. So these values are this method's, and aren't known to be a real contact's.", "properties": {}}, "notes": ["every interface is clean and at 0 K; the search lets the outer 3 to 4 Å of each crystal mix, which for a reactive metal can take up most or all of the contact, as that may be only 11 Å thick", "the search is short and can miss the lowest arrangement, and the barriers have no image lowering or band bending", "the k-mesh is shifted to leave out the zone's centre, so states at a band's very edge aren't sampled; a negative barrier means that the Fermi level lies in the band, and its size is rough", "VASP supplied the band edges' small steps from the k-mesh to the true extrema, and the spin–orbit shift"], "caution": "Some of these results are doubtful; see the notes after them.", "electron_barrier_eV": 0.16, "hole_barrier_eV": 0.96, "hse06_band_gap_eV": 1.12, "interface_energy_J_per_m2": -0.72, "interface_energy_with_no_reservoir_J_per_m2": -0.51, "values_are": "means over the cells", "cells_without_a_result": 0, "barrier_standard_error_eV": 0.11, "barrier_standard_error_is": "from the difference between a cell's two interfaces", "chemical_potentials_against_the_elements_eV": {"Si": 0.0, "Sc": -0.24, "In": -0.73}, "cells": [{"contact_face": "(10-10)", "contact_strains_percent": [4.3, -0.6], "area_angstrom2": 103.6, "formula": "In12Sc48Si126", "electron_barrier_eV": 0.18, "hole_barrier_eV": 0.94, "interface_energy_J_per_m2": -0.79, "rough_electron_barriers_at_the_semiconductors_upper_and_lower_faces_from_the_field_in_its_middle_eV": [0.38, -0.02], "k_mesh": [4, 2, 1], "largest_force_eV_per_angstrom": 0.097, "relaxation_settled": true, "thickest_mixed_layer_angstrom": 3.5, "contact_atoms": 60, "contact_atoms_over_3.6_angstrom_from_the_semiconductors": 24, "structure_from_the_learned_potential": {"lattice_angstrom": [[3.846, 7.693, 0.0], [-11.539, 3.846, 0.0], [-2.967, 3.019, 37.3]], "species": ["In", "In", "In", "Sc", "Sc", "Si", "Sc", "Sc", "Si", "Sc", "Sc", "Si", "Sc", "Si", "Si", "Si", "Sc", "Sc", "Sc", "Sc", "Sc", "Sc", "Sc", "Si", "Si", "Si", "Si", "Si", "Si", "Si", "Si", "Si", "Si", "Si", "Si", "Si", "Si", "Si", "Si", "Si", "Si", "Si", "Si", "Si", "Si", "Si", "Si", "Si", "Si", "Si", "Si", "Si", "Si", "Si", "Si", "Si", "Si", "Si", "Si", "Si", "Si", "Si", "Si", "Si", "Si", "Si", "Si", "Si", "Si", "Si", "Si", "Si", "Si", "Si", "Si", "Si", "Si", "Si", "Si", "Si", "Si", "Si", "Si", "Si", "Si", "Si", "Si", "Si", "Si", "Si", "Si", "Si", "Si", "Si", "Si", "Si", "Si", "Si", "Si", "Si", "Si", "Si", "Si", "Si", "Si", "Si", "Si", "Si", "Si", "Si", "Si", "Si", "Si", "Si", "Si", "Si", "Si", "Si", "Si", "Si", "Si", "Si", "Si", "Si", "Si", "Si", "Si", "Si", "Si", "Si", "Si", "Si", "Si", "Sc", "Si", "Sc", "Sc", "Sc", "Si", "Si", "Si", "Si", "Sc", "Sc", "Sc", "Si", "Si", "Si", "Si", "Si", "Sc", "Sc", "Sc", "Sc", "Sc", "Sc", "Sc", "Sc", "In", "In", "In", "Sc", "In", "In", "In", "Sc", "Sc", "Sc", "Sc", "Sc", "Sc", "Sc", "Sc", "Sc", "Sc", "Sc", "Sc", "Sc", "Sc", "Sc", "Sc", "Sc", "Sc", "In", "In", "In"], "cartesian_positions_angstrom": [[-1.866, 1.974, -14.616], [-2.463, 8.266, -14.646], [-8.315, 7.304, -14.633], [-2.256, 5.096, -14.23], [3.71, 7.281, -14.239], [-9.248, 4.747, -14.126], [0.368, 7.192, -14.286], [-6.538, 5.177, -13.458], [-4.506, 7.15, -13.452], [-4.497, 9.89, -13.242], [-4.389, 2.575, -13.173], [2.017, 5.353, -13.194], [0.437, 2.842, -13.049], [-4.075, 5.175, -12.243], [-0.272, 5.462, -12.345], [-7.318, 9.504, -12.22], [-2.177, 7.566, -11.617], [2.033, 7.715, -11.474], [-9.676, 4.037, -11.29], [-5.732, 7.681, -10.969], [-2.002, 3.939, -10.902], [-9.411, 7.893, -10.789], [-5.796, 3.822, -10.678], [-3.903, 1.783, -10.535], [-3.906, 9.631, -10.447], [-7.662, 5.811, -10.451], [0.03, 2.017, -10.429], [-0.032, 6.088, -10.11], [-3.857, 5.885, -9.99], [-7.624, 9.891, -9.962], [-1.949, 1.848, -9.002], [-1.932, 9.48, -8.951], [-9.582, 5.738, -8.926], [-5.63, 9.645, -8.782], [-5.907, 5.785, -8.756], [1.899, 5.854, -8.754], [-1.898, 5.782, -8.715], [-5.774, 3.76, -7.53], [-1.926, 3.753, -7.53], [-9.619, 7.666, -7.522], [-9.569, 3.883, -7.458], [1.926, 7.769, -7.438], [-1.938, 7.713, -7.412], [-5.784, 7.714, -7.429], [0.025, 0.012, -6.119], [-0.006, 3.826, -6.155], [-7.664, 3.847, -6.118], [-7.72, 7.698, -6.12], [0.003, 7.712, -6.095], [-3.846, 3.832, -6.157], [-3.86, 7.693, -6.092], [0.0, 1.923, -4.76], [0.0, 5.77, -4.76], [-7.693, 5.77, -4.76], [-7.693, 9.616, -4.76], [-3.846, 1.923, -4.76], [-3.846, 5.77, -4.76], [-3.846, 9.616, -4.76], [-5.77, 9.616, -3.4], [-9.616, 5.77, -3.4], [-5.77, 1.923, -3.4], [-5.77, 5.77, -3.4], [1.923, 5.77, -3.4], [-1.923, 1.923, -3.4], [-1.923, 5.77, -3.4], [-9.616, 3.846, -2.04], [-9.616, 7.693, -2.04], [-5.77, 3.846, -2.04], [-5.77, 7.693, -2.04], [1.923, 7.693, -2.04], [-1.923, 3.846, -2.04], [-1.923, 7.693, -2.04], [-3.846, 7.693, -0.68], [-7.693, 3.846, -0.68], [0.0, 7.693, -0.68], [-3.846, 3.846, -0.68], [-7.693, 7.693, -0.68], [0.0, 0.0, -0.68], [0.0, 3.846, -0.68], [-3.846, 9.616, 0.68], [-7.693, 5.77, 0.68], [-3.846, 1.923, 0.68], [-3.846, 5.77, 0.68], [-7.693, 9.616, 0.68], [0.0, 1.923, 0.68], [0.0, 5.77, 0.68], [-1.923, 5.77, 2.04], [-5.77, 1.923, 2.04], [1.923, 5.77, 2.04], [-1.923, 1.923, 2.04], [-5.77, 5.77, 2.04], [-5.77, 9.616, 2.04], [-9.616, 5.77, 2.04], [-1.923, 7.693, 3.4], [-5.77, 3.846, 3.4], [1.923, 7.693, 3.4], [-1.923, 3.846, 3.4], [-5.77, 7.693, 3.4], [-9.616, 3.846, 3.4], [-9.616, 7.693, 3.4], [0.0, 3.846, 4.76], [0.0, 7.693, 4.76], [-7.693, 7.693, 4.76], [0.0, 0.0, 4.76], [-3.846, 3.846, 4.76], [-3.846, 7.693, 4.76], [-7.693, 3.846, 4.76], [-0.001, 5.774, 6.115], [-3.874, 1.916, 6.157], [-7.677, 9.61, 6.116], [0.002, 1.932, 6.132], [-3.841, 5.779, 6.096], [-3.83, 9.603, 6.156], [-7.72, 5.768, 6.097], [-5.788, 5.795, 7.392], [-5.775, 9.52, 7.488], [-1.923, 5.937, 7.459], [1.932, 5.682, 7.467], [-1.922, 1.93, 7.492], [-9.622, 5.798, 7.503], [-1.921, 9.535, 7.589], [-9.609, 3.797, 8.749], [-5.706, 3.907, 8.746], [-1.828, 4.024, 8.741], [1.878, 7.577, 8.803], [-5.73, 7.593, 8.851], [-9.526, 7.686, 8.963], [-2.096, 7.658, 9.098], [-7.668, 4.097, 10.079], [-7.705, 11.357, 10.122], [-3.758, 4.253, 10.106], [0.014, 3.996, 10.267], [0.001, 7.655, 10.325], [-1.827, 1.969, 10.483], [-7.54, 7.453, 10.474], [-9.955, 5.674, 10.979], [-5.322, 2.188, 11.033], [-4.278, 7.246, 11.048], [-6.82, 9.522, 11.487], [-4.431, 10.053, 11.545], [0.337, 5.791, 11.75], [-4.711, 4.751, 12.255], [-2.082, 4.506, 12.547], [-7.302, 4.851, 12.673], [2.812, 7.281, 12.76], [-0.402, 2.353, 12.972], [-6.516, 7.514, 12.942], [-2.788, 1.852, 12.991], [-8.905, 7.034, 13.01], [-3.03, 8.851, 13.122], [-0.647, 7.52, 13.549], [-5.549, 9.786, 14.061], [-4.464, 6.53, 14.296], [0.771, 4.603, 14.292], [-4.757, 3.072, 14.339], [-10.096, 5.209, 14.613], [-7.705, 7.417, 15.345], [-1.633, 2.182, 15.394], [-1.989, 5.445, 15.565], [3.154, 6.705, 15.645], [-7.299, 4.184, 15.639], [-2.794, 8.731, 15.733], [1.144, 2.977, 17.284], [-5.323, 8.032, 17.272], [-4.006, 1.652, 17.319], [-9.735, 3.48, 17.268], [-4.658, 4.808, 17.201], [0.52, 6.246, 17.159], [-1.654, 3.864, 18.218], [-8.224, 8.997, 18.34], [-6.84, 2.619, 18.266], [-1.032, 0.658, 18.25], [-7.595, 5.87, 18.17], [-2.442, 6.977, 18.202], [0.772, 4.629, 20.394], [-5.555, 9.701, 20.068], [-4.387, 3.261, 20.078], [-10.073, 5.268, 20.143], [-5.029, 6.535, 20.035], [0.106, 7.808, 20.038], [-2.195, 5.367, 21.06], [3.099, 6.787, 21.332], [-7.217, 4.471, 20.874], [-1.384, 2.236, 20.789], [-7.834, 7.506, 21.022], [-2.834, 8.504, 20.718]]}, "structure_relaxed_in_r2scan": {"lattice_angstrom": [[3.846, 7.693, 0.0], [-11.539, 3.846, 0.0], [-2.995, 3.012, 37.284]], "species": ["In", "In", "In", "Sc", "Sc", "Si", "Sc", "Sc", "Si", "Sc", "Sc", "Si", "Sc", "Si", "Si", "Si", "Sc", "Sc", "Sc", "Sc", "Sc", "Sc", "Sc", "Si", "Si", "Si", "Si", "Si", "Si", "Si", "Si", "Si", "Si", "Si", "Si", "Si", "Si", "Si", "Si", "Si", "Si", "Si", "Si", "Si", "Si", "Si", "Si", "Si", "Si", "Si", "Si", "Si", "Si", "Si", "Si", "Si", "Si", "Si", "Si", "Si", "Si", "Si", "Si", "Si", "Si", "Si", "Si", "Si", "Si", "Si", "Si", "Si", "Si", "Si", "Si", "Si", "Si", "Si", "Si", "Si", "Si", "Si", "Si", "Si", "Si", "Si", "Si", "Si", "Si", "Si", "Si", "Si", "Si", "Si", "Si", "Si", "Si", "Si", "Si", "Si", "Si", "Si", "Si", "Si", "Si", "Si", "Si", "Si", "Si", "Si", "Si", "Si", "Si", "Si", "Si", "Si", "Si", "Si", "Si", "Si", "Si", "Si", "Si", "Si", "Si", "Si", "Si", "Si", "Si", "Si", "Si", "Si", "Si", "Sc", "Si", "Sc", "Sc", "Sc", "Si", "Si", "Si", "Si", "Sc", "Sc", "Sc", "Si", "Si", "Si", "Si", "Si", "Sc", "Sc", "Sc", "Sc", "Sc", "Sc", "Sc", "Sc", "In", "In", "In", "Sc", "In", "In", "In", "Sc", "Sc", "Sc", "Sc", "Sc", "Sc", "Sc", "Sc", "Sc", "Sc", "Sc", "Sc", "Sc", "Sc", "Sc", "Sc", "Sc", "Sc", "In", "In", "In"], "cartesian_positions_angstrom": [[-1.856, 1.945, -14.59], [-2.448, 8.272, -14.639], [-8.309, 7.332, -14.628], [-2.301, 5.1, -14.236], [3.702, 7.248, -14.262], [-9.22, 4.72, -14.148], [0.374, 7.187, -14.29], [-6.554, 5.207, -13.439], [-4.486, 7.144, -13.418], [-4.466, 9.885, -13.189], [-4.392, 2.576, -13.162], [2.021, 5.33, -13.152], [0.441, 2.815, -13.032], [-4.078, 5.178, -12.214], [-0.263, 5.444, -12.344], [-7.306, 9.515, -12.205], [-2.182, 7.58, -11.593], [2.094, 7.74, -11.475], [-9.657, 4.044, -11.263], [-5.709, 7.69, -10.946], [-1.98, 3.93, -10.887], [-9.46, 7.905, -10.745], [-5.835, 3.832, -10.648], [-3.903, 1.781, -10.561], [-3.901, 9.635, -10.454], [-7.681, 5.849, -10.529], [0.026, 2.011, -10.446], [-0.015, 6.148, -10.126], [-3.852, 5.892, -9.99], [-7.616, 9.916, -9.958], [-1.963, 1.82, -8.996], [-1.929, 9.461, -8.951], [-9.591, 5.73, -8.934], [-5.619, 9.643, -8.779], [-5.908, 5.786, -8.765], [1.904, 5.875, -8.744], [-1.877, 5.789, -8.729], [-5.773, 3.755, -7.537], [-1.927, 3.746, -7.548], [-9.617, 7.653, -7.529], [-9.569, 3.876, -7.456], [1.919, 7.77, -7.416], [-1.934, 7.704, -7.411], [-5.792, 7.706, -7.433], [0.028, 0.012, -6.113], [-0.008, 3.824, -6.164], [-7.657, 3.845, -6.12], [-7.723, 7.695, -6.121], [-0.004, 7.709, -6.082], [-3.846, 3.834, -6.168], [-3.865, 7.689, -6.094], [0.0, 1.923, -4.76], [0.0, 5.77, -4.76], [-7.693, 5.77, -4.76], [-7.693, 9.616, -4.76], [-3.846, 1.923, -4.76], [-3.846, 5.77, -4.76], [-3.846, 9.616, -4.76], [-5.77, 9.616, -3.4], [-9.616, 5.77, -3.4], [-5.77, 1.923, -3.4], [-5.77, 5.77, -3.4], [1.923, 5.77, -3.4], [-1.923, 1.923, -3.4], [-1.923, 5.77, -3.4], [-9.616, 3.846, -2.04], [-9.616, 7.693, -2.04], [-5.77, 3.846, -2.04], [-5.77, 7.693, -2.04], [1.923, 7.693, -2.04], [-1.923, 3.846, -2.04], [-1.923, 7.693, -2.04], [-3.846, 7.693, -0.68], [-7.693, 3.846, -0.68], [0.0, 7.693, -0.68], [-3.846, 3.846, -0.68], [-7.693, 7.693, -0.68], [0.0, 0.0, -0.68], [0.0, 3.846, -0.68], [-3.846, 9.616, 0.68], [-7.693, 5.77, 0.68], [-3.846, 1.923, 0.68], [-3.846, 5.77, 0.68], [-7.693, 9.616, 0.68], [0.0, 1.923, 0.68], [0.0, 5.77, 0.68], [-1.923, 5.77, 2.04], [-5.77, 1.923, 2.04], [1.923, 5.77, 2.04], [-1.923, 1.923, 2.04], [-5.77, 5.77, 2.04], [-5.77, 9.616, 2.04], [-9.616, 5.77, 2.04], [-1.923, 7.693, 3.4], [-5.77, 3.846, 3.4], [1.923, 7.693, 3.4], [-1.923, 3.846, 3.4], [-5.77, 7.693, 3.4], [-9.616, 3.846, 3.4], [-9.616, 7.693, 3.4], [0.0, 3.846, 4.76], [0.0, 7.693, 4.76], [-7.693, 7.693, 4.76], [0.0, 0.0, 4.76], [-3.846, 3.846, 4.76], [-3.846, 7.693, 4.76], [-7.693, 3.846, 4.76], [-0.006, 5.768, 6.115], [-3.875, 1.918, 6.152], [-7.67, 9.614, 6.115], [0.001, 1.927, 6.131], [-3.839, 5.776, 6.095], [-3.83, 9.603, 6.154], [-7.718, 5.767, 6.097], [-5.786, 5.804, 7.394], [-5.773, 9.511, 7.493], [-1.927, 5.92, 7.46], [1.94, 5.681, 7.457], [-1.922, 1.917, 7.477], [-9.62, 5.778, 7.5], [-1.921, 9.528, 7.578], [-9.614, 3.783, 8.768], [-5.706, 3.904, 8.732], [-1.837, 3.99, 8.731], [1.86, 7.576, 8.787], [-5.724, 7.599, 8.859], [-9.503, 7.686, 8.946], [-2.094, 7.641, 9.085], [-7.652, 4.105, 10.087], [-7.738, 11.39, 10.119], [-3.776, 4.293, 10.098], [0.026, 3.955, 10.22], [-0.022, 7.646, 10.293], [-1.864, 1.949, 10.499], [-7.512, 7.503, 10.463], [-9.936, 5.675, 10.961], [-5.369, 2.18, 10.992], [-4.243, 7.254, 11.048], [-6.739, 9.575, 11.48], [-4.362, 10.086, 11.602], [0.371, 5.748, 11.684], [-4.715, 4.76, 12.241], [-2.069, 4.484, 12.534], [-7.303, 4.963, 12.644], [2.857, 7.28, 12.772], [-0.387, 2.364, 13.003], [-6.602, 7.588, 12.937], [-2.747, 1.857, 13.014], [-8.965, 7.066, 13.019], [-2.984, 8.792, 13.137], [-0.617, 7.54, 13.368], [-5.472, 9.753, 14.074], [-4.578, 6.537, 14.282], [0.733, 4.602, 14.32], [-4.74, 3.034, 14.32], [-10.086, 5.18, 14.567], [-7.773, 7.431, 15.348], [-1.594, 2.19, 15.441], [-2.036, 5.425, 15.548], [3.138, 6.731, 15.659], [-7.279, 4.184, 15.609], [-2.659, 8.577, 15.736], [1.144, 2.987, 17.26], [-5.336, 8.049, 17.256], [-3.972, 1.684, 17.374], [-9.735, 3.512, 17.266], [-4.657, 4.789, 17.199], [0.474, 6.283, 17.13], [-1.658, 3.851, 18.233], [-8.243, 8.978, 18.342], [-6.849, 2.605, 18.228], [-1.014, 0.656, 18.271], [-7.584, 5.86, 18.154], [-2.49, 6.952, 18.243], [0.759, 4.675, 20.4], [-5.552, 9.741, 20.054], [-4.419, 3.285, 20.086], [-10.067, 5.327, 20.162], [-5.067, 6.559, 20.053], [0.074, 7.818, 20.03], [-2.229, 5.372, 21.081], [3.088, 6.836, 21.352], [-7.217, 4.508, 20.888], [-1.359, 2.263, 20.799], [-7.837, 7.547, 21.066], [-2.857, 8.485, 20.732]]}}, {"contact_face": "(11-20)", "contact_strains_percent": [5.1, -2.4], "area_angstrom2": 59.2, "formula": "In8Sc30Si68", "electron_barrier_eV": 0.14, "hole_barrier_eV": 0.98, "interface_energy_J_per_m2": -0.65, "rough_electron_barriers_at_the_semiconductors_upper_and_lower_faces_from_the_field_in_its_middle_eV": [0.06, 0.22], "depth_of_the_deepest_atom_whose_bonding_differs_from_the_bulks_angstrom": 4.1, "k_mesh": [6, 4, 1], "largest_force_eV_per_angstrom": 0.096, "relaxation_settled": true, "thickest_mixed_layer_angstrom": 3.0, "contact_atoms": 38, "contact_atoms_over_3.6_angstrom_from_the_semiconductors": 16, "structure_from_the_learned_potential": {"lattice_angstrom": [[3.846, 3.846, 0.0], [-7.693, 7.693, 0.0], [1.15, -1.326, 37.027]], "species": ["Sc", "Sc", "Sc", "Sc", "In", "In", "Si", "Sc", "Sc", "Si", "Si", "Si", "Sc", "Sc", "Sc", "Si", "Sc", "Si", "Si", "Si", "Si", "Si", "Si", "Si", "Si", "Si", "Si", "Si", "Si", "Si", "Si", "Si", "Si", "Si", "Si", "Si", "Si", "Si", "Si", "Si", "Si", "Si", "Si", "Si", "Si", "Si", "Si", "Si", "Si", "Si", "Si", "Si", "Si", "Si", "Si", "Si", "Si", "Si", "Si", "Si", "Si", "Si", "Si", "Si", "Si", "Si", "Si", "Si", "Si", "Si", "Si", "Si", "Sc", "Sc", "Si", "Si", "Si", "Si", "Si", "Si", "Si", "Si", "Sc", "Sc", "Sc", "Sc", "Sc", "Sc", "In", "In", "Sc", "Sc", "Sc", "Sc", "In", "In", "Sc", "Sc", "Sc", "Sc", "Sc", "Sc", "In", "In", "Sc", "Sc"], "cartesian_positions_angstrom": [[1.124, 2.92, -15.744], [-3.414, 11.282, -15.464], [-2.823, 6.73, -15.431], [0.622, 7.188, -15.02], [-1.585, 9.202, -14.302], [-0.878, 4.752, -14.107], [2.328, 3.591, -13.48], [-4.626, 8.589, -13.462], [0.011, 2.041, -12.924], [-3.072, 10.952, -12.744], [-3.354, 5.752, -12.708], [0.994, 5.555, -12.515], [-1.467, 7.572, -11.717], [-1.817, 3.916, -11.176], [2.224, 3.651, -10.758], [-3.44, 9.434, -10.907], [-5.615, 7.832, -10.524], [0.008, 1.977, -10.197], [-3.712, 5.748, -10.318], [0.144, 5.778, -10.255], [-1.874, 9.46, -9.049], [-1.833, 5.76, -8.894], [1.785, 1.954, -8.65], [-1.873, 1.976, -8.78], [-5.787, 7.595, -7.534], [-1.919, 7.675, -7.522], [1.932, 3.896, -7.413], [-1.909, 3.89, -7.45], [0.026, -0.012, -6.116], [-0.003, 3.86, -6.093], [-0.008, 7.704, -6.132], [-3.856, 7.684, -6.158], [0.0, 1.923, -4.76], [0.0, 5.77, -4.76], [-3.846, 5.77, -4.76], [-3.846, 9.616, -4.76], [-5.77, 5.77, -3.4], [1.923, 1.923, -3.4], [-1.923, 1.923, -3.4], [-1.923, 5.77, -3.4], [-5.77, 7.693, -2.04], [1.923, 3.846, -2.04], [-1.923, 3.846, -2.04], [-1.923, 7.693, -2.04], [0.0, 7.693, -0.68], [-3.846, 7.693, -0.68], [0.0, 0.0, -0.68], [0.0, 3.846, -0.68], [-3.846, 5.77, 0.68], [-3.846, 9.616, 0.68], [0.0, 1.923, 0.68], [0.0, 5.77, 0.68], [-1.923, 1.923, 2.04], [-1.923, 5.77, 2.04], [-1.923, 9.616, 2.04], [-5.77, 9.616, 2.04], [-1.923, 3.846, 3.4], [-1.923, 7.693, 3.4], [-5.77, 7.693, 3.4], [1.923, 3.846, 3.4], [0.0, 0.0, 4.76], [0.0, 3.846, 4.76], [-3.846, 3.846, 4.76], [-3.846, 7.693, 4.76], [-0.009, 1.924, 6.131], [0.001, 5.769, 6.114], [-3.836, 5.765, 6.13], [-3.847, 9.616, 6.097], [-5.685, 9.615, 7.489], [-2.006, 9.614, 7.485], [-1.829, 5.755, 7.524], [1.831, 5.783, 7.524], [-3.856, 5.744, 9.015], [0.004, 1.934, 9.016], [-5.777, 7.686, 9.082], [1.945, 3.838, 9.116], [-1.954, 7.698, 9.116], [-1.928, 3.844, 9.17], [-3.863, 11.448, 10.693], [-3.847, 7.775, 10.685], [0.095, 3.956, 10.758], [-0.131, 7.574, 10.767], [-1.944, 5.654, 11.638], [-1.942, 2.028, 11.64], [-5.709, 9.543, 11.626], [-2.005, 9.677, 11.632], [0.2, 3.736, 13.452], [-0.233, 7.785, 13.453], [3.541, 4.16, 13.586], [-3.563, 7.384, 13.592], [-5.493, 9.334, 14.968], [-2.206, 9.902, 14.994], [-2.206, 2.221, 15.135], [-1.69, 5.477, 15.104], [0.309, 3.537, 16.661], [-0.329, 7.996, 16.678], [3.553, 4.13, 16.678], [-3.563, 7.413, 16.726], [1.629, 6.042, 18.345], [-1.635, 5.456, 18.256], [-5.479, 9.327, 18.259], [-2.244, 9.94, 18.352], [-3.503, 7.333, 19.92], [3.528, 4.166, 19.84], [-0.264, 7.912, 19.832], [0.245, 3.57, 19.896]]}, "structure_relaxed_in_r2scan": {"lattice_angstrom": [[3.846, 3.846, 0.0], [-7.693, 7.693, 0.0], [1.118, -1.327, 37.041]], "species": ["Sc", "Sc", "Sc", "Sc", "In", "In", "Si", "Sc", "Sc", "Si", "Si", "Si", "Sc", "Sc", "Sc", "Si", "Sc", "Si", "Si", "Si", "Si", "Si", "Si", "Si", "Si", "Si", "Si", "Si", "Si", "Si", "Si", "Si", "Si", "Si", "Si", "Si", "Si", "Si", "Si", "Si", "Si", "Si", "Si", "Si", "Si", "Si", "Si", "Si", "Si", "Si", "Si", "Si", "Si", "Si", "Si", "Si", "Si", "Si", "Si", "Si", "Si", "Si", "Si", "Si", "Si", "Si", "Si", "Si", "Si", "Si", "Si", "Si", "Sc", "Sc", "Si", "Si", "Si", "Si", "Si", "Si", "Si", "Si", "Sc", "Sc", "Sc", "Sc", "Sc", "Sc", "In", "In", "Sc", "Sc", "Sc", "Sc", "In", "In", "Sc", "Sc", "Sc", "Sc", "Sc", "Sc", "In", "In", "Sc", "Sc"], "cartesian_positions_angstrom": [[1.16, 2.89, -15.727], [-3.351, 11.242, -15.466], [-2.785, 6.742, -15.426], [0.644, 7.14, -14.985], [-1.532, 9.19, -14.288], [-0.865, 4.736, -14.12], [2.351, 3.592, -13.475], [-4.634, 8.614, -13.479], [0.011, 2.053, -12.91], [-3.047, 10.948, -12.736], [-3.287, 5.67, -12.717], [0.974, 5.499, -12.461], [-1.465, 7.521, -11.728], [-1.784, 3.906, -11.17], [2.224, 3.646, -10.731], [-3.44, 9.417, -10.909], [-5.628, 7.844, -10.48], [0.015, 1.974, -10.19], [-3.727, 5.753, -10.354], [0.141, 5.817, -10.231], [-1.883, 9.446, -9.073], [-1.854, 5.77, -8.906], [1.797, 1.964, -8.614], [-1.87, 1.979, -8.777], [-5.791, 7.602, -7.526], [-1.933, 7.675, -7.527], [1.933, 3.906, -7.4], [-1.918, 3.903, -7.454], [0.03, -0.01, -6.112], [-0.008, 3.862, -6.095], [-0.016, 7.704, -6.133], [-3.861, 7.684, -6.155], [0.0, 1.923, -4.76], [0.0, 5.77, -4.76], [-3.846, 5.77, -4.76], [-3.846, 9.616, -4.76], [-5.77, 5.77, -3.4], [1.923, 1.923, -3.4], [-1.923, 1.923, -3.4], [-1.923, 5.77, -3.4], [-5.77, 7.693, -2.04], [1.923, 3.846, -2.04], [-1.923, 3.846, -2.04], [-1.923, 7.693, -2.04], [0.0, 7.693, -0.68], [-3.846, 7.693, -0.68], [0.0, 0.0, -0.68], [0.0, 3.846, -0.68], [-3.846, 5.77, 0.68], [-3.846, 9.616, 0.68], [0.0, 1.923, 0.68], [0.0, 5.77, 0.68], [-1.923, 1.923, 2.04], [-1.923, 5.77, 2.04], [-1.923, 9.616, 2.04], [-5.77, 9.616, 2.04], [-1.923, 3.846, 3.4], [-1.923, 7.693, 3.4], [-5.77, 7.693, 3.4], [1.923, 3.846, 3.4], [0.0, 0.0, 4.76], [0.0, 3.846, 4.76], [-3.846, 3.846, 4.76], [-3.846, 7.693, 4.76], [-0.009, 1.924, 6.103], [-0.004, 5.769, 6.109], [-3.84, 5.768, 6.102], [-3.851, 9.616, 6.109], [-5.712, 9.616, 7.481], [-1.987, 9.613, 7.477], [-1.85, 5.752, 7.498], [1.844, 5.785, 7.496], [-3.847, 5.768, 8.973], [-0.012, 1.927, 8.974], [-5.777, 7.69, 9.17], [1.931, 3.83, 9.167], [-1.942, 7.706, 9.16], [-1.929, 3.847, 9.217], [-3.873, 11.422, 10.664], [-3.83, 7.813, 10.662], [0.064, 3.937, 10.746], [-0.072, 7.604, 10.74], [-1.987, 5.696, 11.573], [-1.872, 2.002, 11.568], [-5.782, 9.547, 11.576], [-1.925, 9.685, 11.577], [0.179, 3.792, 13.446], [-0.201, 7.753, 13.44], [3.54, 4.141, 13.571], [-3.567, 7.411, 13.572], [-5.517, 9.332, 14.957], [-2.188, 9.898, 14.983], [-2.184, 2.23, 15.177], [-1.721, 5.494, 15.144], [0.309, 3.537, 16.677], [-0.333, 8.0, 16.696], [3.532, 4.118, 16.666], [-3.546, 7.429, 16.73], [1.66, 6.026, 18.358], [-1.629, 5.449, 18.264], [-5.481, 9.324, 18.289], [-2.244, 9.942, 18.377], [-3.488, 7.324, 19.961], [3.529, 4.154, 19.868], [-0.255, 7.921, 19.855], [0.265, 3.55, 19.926]]}}], "notes_on_the_results": {"notes": ["at electron barriers under 0.11 eV the Fermi level is inside r²SCAN's own conduction band, whose electrons may hold the barrier up", "in all of its cells the two crystals have mixed, so the interface isn't abrupt: the barrier there is that of the mixed layer found, and not of the contact's own crystal and face, and the interface energy includes the heat of that reaction, as far as this thin cell and short search let it go", "the search could add or remove atoms at the chemical potentials given, as if from a reservoir, and the interface energy includes what that gained; had the two crystals been their only source, with pure elements left over, the same cells would give −0.51 J/m², or less if those elements reacted in turn"]}, "run_times": ["structure search with the learned potential PET-MAD, 2 runs (106 to 186 atoms): 465 to 786 s each on 16 vCPUs (AMD EPYC).", "r²SCAN relaxation in our DFT code, 2 runs (106 to 186 atoms): 160 to 222 s each on 16 vCPUs (AMD EPYC).", "r²SCAN single point in our DFT code (186 atoms): 1,155 s on 16 vCPUs (Intel Xeon).", "r²SCAN single point in our DFT code (106 atoms): 190 s on 16 vCPUs (Intel Xeon)."]}